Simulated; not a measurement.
{"formula": "Sr3LaAl8", "space_group": "R3m", "property": "Bader charges", "method": {"name": "r²SCAN, with Bader's analysis of the density", "program": "our DFT code", "known_error": "In our tests on over 100 crystals, our DFT code's and VASP's mean charges of an element differed by 0.01 e in the median, and by about 0.3 e at most, in perchlorates, where our DFT code's match a calculation with all the electrons."}, "notes": ["Sites are numbered by element in the order of the structure's list, and are given only where an element's atoms differ by 0.05 e or more.", "A Bader charge is not an oxidation state: in a salt it's usually smaller, and in an alloy it also counts how the atoms share the space.", "Our own script averages the atoms' charges, and gives any maximum of the density on a bond between two like atoms of a non-metal or metalloid to those atoms.", "Electrons between the atoms, as in an electride, count as an atom's unless the density has a maximum there."], "values": {"mean_charges_e": {"Sr": 1.2, "La": 1.13, "Al": -0.59}, "charges_of_unlike_sites_e": {"Al1": -0.52, "Al2": -0.63, "Al3": -0.58, "Al4": -0.61}, "mean_basin_volumes_Å3": {"Sr": 19.3, "La": 24.7, "Al": 24.4}}, "structure": {"cell": {"a": 5.82, "c": 28.409}, "sites": [["Sr", "3a", 0, 0, 0], ["Sr", "3a", 0, 0, 0.1245], ["Sr", "3a", 0, 0, 0.4992], ["La", "3a", 0, 0, 0.6242], ["Al", "3a", 0, 0, 0.3119], ["Al", "3a", 0, 0, 0.8119], ["Al", "9b", 0.166, 0.834, 0.8963], ["Al", "9b", 0.168, 0.832, 0.3944]], "relaxed_in": "r²SCAN", "starting_structure": "a calculated one from the Alexandria database"}, "ground_state": {"method": "r²SCAN", "program": "our DFT code", "energy_above_hull_meV_per_atom": 14, "magnetic_order": "none"}, "run_times": {"this_property": ["Our DFT code, r²SCAN single point with Bader charges (12 atoms, 392 k-points): 34 s on 4 vCPUs (AMD EPYC)."]}}